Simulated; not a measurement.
{"formula": "CaLa4Si3O13", "space_group": "P6_3", "property": "lattice thermal conductivity", "of": {"temperature_K": 300}, "method": {"name": "the phonons' Boltzmann equation with three-phonon, four-phonon and isotope scattering, and wave-like tunnelling between branches, on forces from r²SCAN", "program": "The DFT code, phono3py 4.13 and FourPhonon 1.3, with our own scripts for the force constants", "known_error": "In our test of r²SCAN near 300 K on 44 crystals that are bonded in three dimensions, it lay typically 13% above single crystals' measured values and 50% above polycrystals', and one in ten was off by a factor of 2."}, "notes": ["The crystal is taken as perfectly ordered, and any mixing of its elements on one kind of site, as in a solid solution, would usually lower the conductivity, and greatly if their masses differ widely.", "The conductivity is a mean over directions, for the perfect lattice as it is at 0 K, whether or not that survives to this temperature.", "The force constants were fitted to the forces in 48 randomly displaced supercells, with Born charges found by perturbation theory with r²SCAN.", "The strongest bonds set the cubic forces' share, which says little of a loosely held atom.", "The carriers' medians are weighted by the heat that each mode carries, and that of the free path needn't be the product of the other two. These medians follow whichever modes still carry the heat, so more scattering can raise them.", "Branches are counted from the lowest at each wavevector.", "The phonons' mesh has 125 wavevectors, and a listed mode's share of the heat is that of all its equivalent wavevectors together. The modes nearest Γ also stand for the longer waves that the mesh misses, so their shares, and those of the lowest frequencies, depend on the mesh. The four-phonon rates are sampled at random, so the lifetime and share of a mode that is scattered mostly that way can be far off.", "Tunnelling between branches is in the conductivity, and is left out of the shares of the heat and of the medians.", "An element's sites are numbered in the order in which the structure lists them.", "Wavevectors q are in the reciprocal axes of the conventional cell.", "The remaining notes are on the crystal's structure and ground state.", "The gap in r²SCAN is typically 20 to 30% too narrow, by our tests."], "values": {"conductivity_W_per_m_K": 1.8, "conductivity_by_axis_W_per_m_K": {"a": 1.9, "b": 1.9, "c": 1.8}, "isotopically_pure_conductivity_W_per_m_K": 1.9, "conductivity_in_100_nm_grains_W_per_m_K": 1.5, "conductivity_by_axis_within_one_100_nm_grain_W_per_m_K": {"a": 1.5, "b": 1.5, "c": 1.6}, "frequency_below_which_heat_is_carried_in_100_nm_grains_cm-1": {"50%": 54, "90%": 193}, "percent_of_heat_by_the_lowest_three_branches_in_100_nm_grains": 65, "lattice_thermal_diffusivity_mm2_per_s": 0.83, "isochoric_heat_capacity_MJ_per_m3_K": 2.21, "heat_carriers": {"median_free_path_nm": 24, "median_speed_km_per_s": 2.9, "median_lifetime_ps": 7.1, "percent_of_heat_capacity_that_carries_half_the_heat": 0.45}, "frequency_below_which_heat_is_carried_cm-1": {"50%": 46, "90%": 151}, "percent_of_heat_by_frequency_cm-1": {"0 to 50": 56, "50 to 100": 27, "100 to 150": 7, "150 to 200": 3, "200 to 250": 1, "250 to 300": 1, "300 to 350": 0, "350 to 400": 1, "over 400": 5}, "percent_of_heat_by_branch": {"1": 29, "2": 32, "3": 12, "4": 2, "5": 2, "6": 2, "7 to 126": 22}, "modes_that_carry_the_most_heat": [{"branch": 2, "at": "q = (1/5, 0, 0)", "equivalent_wavevectors": 6, "frequency_cm-1": 26, "speed_km_per_s": 3.2, "lifetime_ps": 26, "percent_of_heat": 11.0}, {"branch": 2, "at": "q = (1/5, 0, 1/5)", "equivalent_wavevectors": 12, "frequency_cm-1": 42, "speed_km_per_s": 3.2, "lifetime_ps": 10, "percent_of_heat": 9.0}, {"branch": 1, "at": "q = (1/5, 0, 1/5)", "equivalent_wavevectors": 12, "frequency_cm-1": 38, "speed_km_per_s": 2.9, "lifetime_ps": 12, "percent_of_heat": 8.8}, {"branch": 3, "at": "q = (1/5, 0, 0)", "equivalent_wavevectors": 6, "frequency_cm-1": 46, "speed_km_per_s": 4.9, "lifetime_ps": 7.6, "percent_of_heat": 7.8}, {"branch": 1, "at": "q = (1/5, 0, 0)", "equivalent_wavevectors": 6, "frequency_cm-1": 24, "speed_km_per_s": 2.9, "lifetime_ps": 20, "percent_of_heat": 7.5}, {"branch": 1, "at": "q = (1/5, 1/5, 1/5)", "equivalent_wavevectors": 12, "frequency_cm-1": 50, "speed_km_per_s": 2.5, "lifetime_ps": 6.8, "percent_of_heat": 2.9}, {"branch": 2, "at": "q = (1/5, 1/5, 1/5)", "equivalent_wavevectors": 12, "frequency_cm-1": 56, "speed_km_per_s": 3.0, "lifetime_ps": 4.3, "percent_of_heat": 2.7}, {"branch": 1, "at": "q = (0, 0, 1/5)", "equivalent_wavevectors": 2, "frequency_cm-1": 27, "speed_km_per_s": 3.0, "lifetime_ps": 15, "percent_of_heat": 2.6}], "heat_capacity_weighted_anharmonic_linewidth_percent_of_frequency": 2.8, "cubic_forces_at_classical_thermal_displacements_percent_of_harmonic": 14, "four_phonon_percent_of_heat_carrying_phonons_scattering": 18, "tunnelling_percent_of_conductivity": 29}, "measured": ["Measured on CaLa4(SiO4)3O (P63/m): thermal conductivity 1.9 W/(m K) (single crystal, along c).", "Measured on CaLa4(SiO4)3O (P63/m): thermal conductivity 1.9 W/(m K) (single crystal, along a)."], "structure": {"cell": {"a": 9.653, "c": 7.143}, "sites": [["Ca", "2b", "1/3", "2/3", 0.0074], ["La", "2b", "1/3", "2/3", 0.5063], ["La", "6c", 0.0141, 0.769, 0.2539], ["Si", "6c", 0.0301, 0.6268, 0.7524], ["O", "2a", 0, 0, 0.212], ["O", "6c", 0.0713, 0.7541, 0.9237], ["O", "6c", 0.1023, 0.7379, 0.5648], ["O", "6c", 0.1285, 0.5314, 0.7724], ["O", "6c", 0.1619, 0.4906, 0.2421]], "relaxed_in": "r²SCAN", "starting_structure": "a calculated one from the Materials Project"}, "ground_state": {"method": "r²SCAN", "program": "dft", "energy_above_hull_meV_per_atom": 0, "magnetic_order": "none"}, "notes_on_the_results": {"notes": ["The conductivity would be 22% higher without four-phonon scattering, and unchanged in the relaxation-time approximation.", "Our own correction for the longest sound waves, which phono3py's mesh samples poorly, gives 15% of the conductivity.", "The grains' walls are taken to scatter every phonon. The conductivity in grains includes 0.53 W/(m K) of tunnelling, which was calculated again with the walls' scattering added to the modes' widths. The values by axis within one grain include tunnelling.", "Tunnelling isn't calculated again for the mean values without four-phonon scattering and with one isotope of each element, but is held at 0.53 W/(m K).", "By the fitted force constants, the lowest optical mode at Γ is 54 cm⁻¹, with 45% of its kinetic energy on O (26% on O2), 34% on La (32% on La2) and 16% on Ca; and the lowest mode of the waves that double the cell, at M, is 53 cm⁻¹, moving the atoms mostly along c, with 66% of its kinetic energy on La (51% on La2 and 15% on La1) and 22% on O. A mode can be low because its atoms are heavy, so these shares needn't show which atom is held most loosely.", "A separate calculation of its harmonic spectrum, by frozen waves, found no imaginary mode at its own wavevectors."]}, "run_times": {"this_property": ["Drawing of randomly displaced supercells: 4 s on 4 vCPUs (AMD EPYC).", "r²SCAN single point, 43 runs: from 27 s (126 atoms, 2 k-points) to 7.8 min (210 atoms, 2 k-points) on 4 vCPUs, summing to 59 min.", "r²SCAN single point, 7 runs: from 10 s (126 atoms, 2 k-points) to 79 s (210 atoms, 2 k-points) on 16 vCPUs, summing to 3.3 min.", "r²SCAN single point, 2 runs (210 atoms, 2 k-points): 4 s each on one H100 GPU.", "r²SCAN DFPT permittivity and Born charges with their ground state (42 atoms, 36 k-points, further k-points of its own for the field's response): 5 s on one H100 GPU.", "phono3py and FourPhonon, phonon Boltzmann transport with three-phonon scattering and randomly sampled four-phonon processes, after a fit of force constants to given forces (42 atoms, 125 three-phonon q-points): 9.0 min on 16 vCPUs (AMD EPYC).", "Together these used 7.2 vCPU-hours and 13 s of an H100."]}}